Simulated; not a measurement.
{"formula": "LiIrAg2H6", "space_group": "P-3m1", "property": "spin–orbit splittings at the band edges", "method": {"name": "r²SCAN with spin–orbit coupling", "program": "dft", "known_error": "In our tests on 11 semiconductors with no atom heavier than tellurium, r²SCAN's split-off energies were typically 5% under the measured ones (in Carrier and Wei, arXiv:cond-mat/0403409), while its gaps are usually too narrow, and its spin splittings have had only one test against measurement (Sakano et al., arXiv:1205.3005)."}, "notes": ["The bands, and so the gap, were made self-consistent with spin–orbit coupling, with no atom moved.", "The crystal has an inversion, which with time reversal keeps every level twofold, so no band's spins are split.", "The remaining notes are on the crystal's structure and ground state.", "The gap in r²SCAN is typically 20 to 30% too narrow, by our tests."], "structure": {"cell": {"a": 5.196, "c": 5.23}, "sites": [["Li", "1a", 0, 0, 0], ["Ir", "1b", 0, 0, 0.5], ["Ag", "2d", "1/3", "2/3", 0.4626], ["H", "6i", 0.1423, 0.8577, 0.2918]], "relaxed_in": "r²SCAN", "starting_structure": "a calculated one from the Alexandria database"}, "values": {"r²SCAN_gap_without_the_coupling_eV": 1.72, "r²SCAN_gap_with_the_coupling_eV": 1.71, "valence_top_at": "A", "conduction_bottom_at": "L", "valence_spin_splitting_meV": 0, "valence_spin_splitting_coefficient_α_eV_Å": 0, "conduction_spin_splitting_meV": 0, "conduction_spin_splitting_coefficient_α_eV_Å": 0}, "ground_state": {"method": "r²SCAN", "program": "dft", "energy_above_hull_meV_per_atom": 74, "magnetic_order": "none"}, "notes_on_the_results": {"notes": ["Without the coupling, neither edge is a threefold level that lies clear of the other bands, so no split-off energy is given."]}, "run_times": {"this_property": ["r²SCAN+SOC single point with band energies (10 atoms, 5×5×5 k-mesh, with a search for the band edges over many further k-points): 5 s on 16 vCPUs (Intel Xeon)."]}}